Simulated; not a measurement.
{"formula": "NbRhSi", "space_group": "Pnma", "property": "shifts of the vibrations at Γ with pressure", "method": {"name": "harmonic modes at Γ, from force constants by perturbation theory in r²SCAN, in cells with 2% less and more volume, with the shape and atoms relaxed", "program": "The DFT code, with our own scripts for the modes and their slopes", "known_error": "In our only test on a metal, Sb, the slope was nearly twice the measured one, while in 14 insulators without moments, half of 62 measured slopes, all under 10 cm⁻¹ per GPa, were met within 0.4."}, "notes": ["A Grüneisen parameter is −d ln ν/d ln V, and a slope is that times the frequency over the bulk modulus, both at zero pressure and 0 K.", "In our tests, two codes' Grüneisen parameters differed by up to 0.15 for lines above 170 cm⁻¹, and mostly by up to 0.4 for those from 90 to 150, and none under 90 was compared. For a line near 90 cm⁻¹ that pressure softens fast, they were −5.9 and −4.4.", "In our tests on 20 non-magnetic metals in r²SCAN, 1.5 times the k-points along each axis changed the highest line's Grüneisen parameter by 3% or less in 18, and by 10 and 14% in the other two.", "The k-points can move a metal's low modes far: in our tests a denser mesh raised one by half in one metal, and made a large imaginary one real in another."], "caution": "Some of these results are doubtful; see the notes after them.", "values": {"highest_mode_slope_cm-1_per_GPa": 3.0, "highest_mode_gruneisen_parameter": 1.72, "least_gruneisen_parameter_of_modes_from_50_cm-1": 1.5, "modes": [{"frequency_cm-1": 121, "symmetry": "Au", "allowed_in": "neither Raman nor infrared", "gruneisen_parameter": 2.2, "slope_cm-1_per_GPa": 1.1, "kinetic_energy_and_motion": "Rh 84%"}, {"frequency_cm-1": 137, "symmetry": "B1u", "allowed_in": "infrared", "gruneisen_parameter": 1.5, "slope_cm-1_per_GPa": 0.9, "kinetic_energy_and_motion": "Rh 65%, Nb 27%"}, {"frequency_cm-1": 146, "symmetry": "B1g", "allowed_in": "Raman", "gruneisen_parameter": 2.2, "slope_cm-1_per_GPa": 1.3, "kinetic_energy_and_motion": "Nb 80%"}, {"frequency_cm-1": 150, "symmetry": "B3u", "allowed_in": "infrared", "gruneisen_parameter": 1.9, "slope_cm-1_per_GPa": 1.2, "kinetic_energy_and_motion": "Rh 55%, Nb 44%"}, {"frequency_cm-1": 155, "symmetry": "Ag", "allowed_in": "Raman", "gruneisen_parameter": 1.8, "slope_cm-1_per_GPa": 1.1, "kinetic_energy_and_motion": "Rh 45%, Nb 39%, Si 16%"}, {"frequency_cm-1": 162, "symmetry": "Au", "allowed_in": "neither Raman nor infrared", "gruneisen_parameter": 2.2, "slope_cm-1_per_GPa": 1.5, "kinetic_energy_and_motion": "Nb 92%"}, {"frequency_cm-1": 167, "symmetry": "B3g", "allowed_in": "Raman", "gruneisen_parameter": 2.7, "slope_cm-1_per_GPa": 1.9, "kinetic_energy_and_motion": "Nb 90%"}, {"frequency_cm-1": 168, "symmetry": "Ag", "allowed_in": "Raman", "gruneisen_parameter": 1.7, "slope_cm-1_per_GPa": 1.2, "kinetic_energy_and_motion": "Nb 54%, Rh 35%"}, {"frequency_cm-1": 172, "symmetry": "B2g", "allowed_in": "Raman", "gruneisen_parameter": 1.96, "slope_cm-1_per_GPa": 1.4, "kinetic_energy_and_motion": "Rh 51%, Nb 45%"}, {"frequency_cm-1": 180, "symmetry": "B2u", "allowed_in": "infrared", "gruneisen_parameter": 2.38, "slope_cm-1_per_GPa": 1.8, "kinetic_energy_and_motion": "Nb 53%, Rh 47%"}, {"frequency_cm-1": 186, "symmetry": "B1g", "allowed_in": "Raman", "gruneisen_parameter": 1.83, "slope_cm-1_per_GPa": 1.4, "kinetic_energy_and_motion": "Rh 83%"}, {"frequency_cm-1": 189, "symmetry": "B3g", "allowed_in": "Raman", "gruneisen_parameter": 1.75, "slope_cm-1_per_GPa": 1.4, "kinetic_energy_and_motion": "Rh 80%"}, {"frequency_cm-1": 192, "symmetry": "B2g", "allowed_in": "Raman", "gruneisen_parameter": 2.12, "slope_cm-1_per_GPa": 1.7, "kinetic_energy_and_motion": "Nb 67%, Rh 29%"}, {"frequency_cm-1": 193, "symmetry": "Ag", "allowed_in": "Raman", "gruneisen_parameter": 1.59, "slope_cm-1_per_GPa": 1.3, "kinetic_energy_and_motion": "Nb 62%, Rh 37%"}, {"frequency_cm-1": 198, "symmetry": "B3u", "allowed_in": "infrared", "gruneisen_parameter": 1.87, "slope_cm-1_per_GPa": 1.6, "kinetic_energy_and_motion": "Nb 59%, Rh 38%"}, {"frequency_cm-1": 199, "symmetry": "B1u", "allowed_in": "infrared", "gruneisen_parameter": 2.11, "slope_cm-1_per_GPa": 1.8, "kinetic_energy_and_motion": "Rh 49%, Nb 48%"}, {"frequency_cm-1": 210, "symmetry": "B3u", "allowed_in": "infrared", "gruneisen_parameter": 2.07, "slope_cm-1_per_GPa": 1.8, "kinetic_energy_and_motion": "Rh 54%, Nb 42%"}, {"frequency_cm-1": 213, "symmetry": "B2g", "allowed_in": "Raman", "gruneisen_parameter": 2.08, "slope_cm-1_per_GPa": 1.9, "kinetic_energy_and_motion": "Nb 78%, Rh 21%"}, {"frequency_cm-1": 218, "symmetry": "B1u", "allowed_in": "infrared", "gruneisen_parameter": 2.02, "slope_cm-1_per_GPa": 1.9, "kinetic_energy_and_motion": "Nb 72%, Rh 28%"}, {"frequency_cm-1": 222, "symmetry": "Ag", "allowed_in": "Raman", "gruneisen_parameter": 1.85, "slope_cm-1_per_GPa": 1.7, "kinetic_energy_and_motion": "Rh 70%, Nb 29%"}, {"frequency_cm-1": 222, "symmetry": "B2g", "allowed_in": "Raman", "gruneisen_parameter": 1.75, "slope_cm-1_per_GPa": 1.6, "kinetic_energy_and_motion": "Rh 92%"}, {"frequency_cm-1": 357, "symmetry": "B3u", "allowed_in": "infrared", "gruneisen_parameter": 1.69, "slope_cm-1_per_GPa": 2.5, "kinetic_energy_and_motion": "Si 85%"}, {"frequency_cm-1": 365, "symmetry": "B2g", "allowed_in": "Raman", "gruneisen_parameter": 1.56, "slope_cm-1_per_GPa": 2.4, "kinetic_energy_and_motion": "Si 93%; stretches Rh–Si"}, {"frequency_cm-1": 365, "symmetry": "Ag", "allowed_in": "Raman", "gruneisen_parameter": 1.72, "slope_cm-1_per_GPa": 2.6, "kinetic_energy_and_motion": "Si 82%"}, {"frequency_cm-1": 376, "symmetry": "B1u", "allowed_in": "infrared", "gruneisen_parameter": 1.51, "slope_cm-1_per_GPa": 2.4, "kinetic_energy_and_motion": "Si 90%"}, {"frequency_cm-1": 382, "symmetry": "B3u", "allowed_in": "infrared", "gruneisen_parameter": 1.86, "slope_cm-1_per_GPa": 3.0, "kinetic_energy_and_motion": "Si 94%; stretches Rh–Si"}, {"frequency_cm-1": 383, "symmetry": "B1u", "allowed_in": "infrared", "gruneisen_parameter": 1.91, "slope_cm-1_per_GPa": 3.1, "kinetic_energy_and_motion": "Si 87%; stretches Rh–Si"}, {"frequency_cm-1": 390, "symmetry": "Au", "allowed_in": "neither Raman nor infrared", "gruneisen_parameter": 1.68, "slope_cm-1_per_GPa": 2.8, "kinetic_energy_and_motion": "Si 91%; stretches Rh–Si"}, {"frequency_cm-1": 392, "symmetry": "Ag", "allowed_in": "Raman", "gruneisen_parameter": 1.89, "slope_cm-1_per_GPa": 3.1, "kinetic_energy_and_motion": "Si 88%; stretches Rh–Si"}, {"frequency_cm-1": 398, "symmetry": "B3g", "allowed_in": "Raman", "gruneisen_parameter": 1.66, "slope_cm-1_per_GPa": 2.8, "kinetic_energy_and_motion": "Si 90%; stretches Rh–Si"}, {"frequency_cm-1": 399, "symmetry": "B2u", "allowed_in": "infrared", "gruneisen_parameter": 1.68, "slope_cm-1_per_GPa": 2.8, "kinetic_energy_and_motion": "Si 87%; stretches Rh–Si"}, {"frequency_cm-1": 405, "symmetry": "B1g", "allowed_in": "Raman", "gruneisen_parameter": 1.74, "slope_cm-1_per_GPa": 3.0, "kinetic_energy_and_motion": "Si 84%; stretches Rh–Si"}, {"frequency_cm-1": 413, "symmetry": "B2g", "allowed_in": "Raman", "gruneisen_parameter": 1.72, "slope_cm-1_per_GPa": 3.0, "kinetic_energy_and_motion": "Si 91%; stretches Rh–Si"}], "bulk_modulus_GPa": 238, "percent_change_of_axes_for_1_percent_of_volume": {"a": 0.35, "b": 0.35, "c": 0.3}}, "structure": {"cell": {"a": 6.413, "b": 3.747, "c": 7.306}, "sites": [["Nb", "4c", 0.025, 0.25, 0.1736], ["Rh", "4c", 0.1444, 0.25, 0.563], ["Si", "4c", 0.2693, 0.25, 0.8758]], "relaxed_in": "r²SCAN", "starting_structure": "a measured one from the Crystallography Open Database"}, "ground_state": {"method": "r²SCAN", "program": "dft", "energy_above_hull_meV_per_atom": 0, "magnetic_order": "none"}, "notes_on_the_results": {"notes": ["If it's really a metal, free electrons largely hide the infrared lines.", "A separate calculation of its harmonic spectrum, by frozen waves, found no imaginary mode at its own wavevectors."]}, "run_times": {"this_property": ["r²SCAN relaxation in a fixed cell, 6 runs (12 atoms, 500 k-points): from 14 s (3 steps) to 38 s (4 steps) on 16 vCPUs (Intel Xeon), summing to 2.6 min.", "r²SCAN DFPT Γ-point phonons with their ground state, 3 runs (12 atoms, 500 k-points): 18 to 24 min each on 16 vCPUs (Intel Xeon), summing to 62 min.", "Together these used 17 vCPU-hours."]}}